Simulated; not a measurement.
{"formula": "HfAgAu4", "space_group": "C2/m", "property": "electric field gradients and quadrupole couplings", "method": {"name": "r²SCAN", "program": "dft", "known_error": "These runs use's own PAW data, which differ from the ground state's."}, "notes": ["The gradients are for atoms at rest. Vzz is the tensor's principal value of largest size. A coupling is the size of eQVzz/h, for the isotope's tabulated quadrupole moment Q (Stone, IAEA, INDC(NDS)-0833, 2021). A site's number counts its element's sites in the structure's order.", "Spin–orbit coupling is left out, which can move the gradients at and beside Hf and Au. In our tests it moved some heavy elements' by next to nothing, and Bi's in Bi₂Se₃ by over half."], "caution": "Some of these results are doubtful; see the notes after them.", "values": {"sites": {"Hf": {"Vzz_1e21_V_per_m2": -9.07, "asymmetry": 0.84, "isotope": "177Hf", "quadrupole_coupling_size_MHz": 739, "highest_NQR_line_MHz": 146}, "Ag": {"Vzz_1e21_V_per_m2": -1.52, "asymmetry": 0.93}, "Au1": {"Vzz_1e21_V_per_m2": -5.54, "asymmetry": 0.95, "Vzz_axis": "along b (along its bonds to Au and Hf)", "isotope": "197Au", "quadrupole_coupling_size_MHz": 73.3, "highest_NQR_line_MHz": 41.8}, "Au2": {"Vzz_1e21_V_per_m2": 9.43, "asymmetry": 0.81, "Vzz_axis": "along c", "isotope": "197Au", "quadrupole_coupling_size_MHz": 125, "highest_NQR_line_MHz": 68.9}}}, "structure": {"cell": {"a": 4.992, "b": 8.681, "c": 5.026, "beta": 97.07}, "sites": [["Hf", "2a", 0, 0, 0], ["Ag", "2d", 0, 0.5, 0.5], ["Au", "4g", 0, 0.3333, 0], ["Au", "4h", 0, 0.1636, 0.5]], "relaxed_in": "r²SCAN", "starting_structure": "a calculated one from the Alexandria database"}, "ground_state": {"method": "r²SCAN", "program": "dft", "energy_above_hull_meV_per_atom": 51, "magnetic_order": "none"}, "notes_on_the_results": {"notes": ["By Löwdin's projections in the DFT code, Au1's d orbitals hold 9.63 electrons, and dxy + dx²−y² − (dxz + dyz)/2 − dz² is +0.05, with z along the axis of Vzz; Au2's d orbitals hold 9.69 electrons, and dxy + dx²−y² − (dxz + dyz)/2 − dz² is +0.07, with z along the axis of Vzz. These counts move charge from anions to cations, so they compare only between sites with like neighbours, and to about 0.03 electron. A positive imbalance makes Vzz more positive, but uneven p orbitals, which aren't counted, often outweigh it.", "The gradient at Au1 and Au2 is less sure than the known error says. Those of linear gold(I) were 11 to 38% too small, and those of square-planar gold(III) up to 1.9 mm/s off, most of all where the measured one is near zero.", "At Hf and Ag, a coarser mesh of k-points may change the gradient by up to a quarter, or by 0.04 × 10²¹ V/m² where it is small.", "Where the asymmetry is near 1, Vzz's sign and axis say little."]}, "run_times": {"this_property": ["r²SCAN single point with electric field gradients (6 atoms, 4,125 k-points): 35 s on 16 vCPUs (AMD EPYC).", "r²SCAN single point with electric field gradients on a coarser k-mesh as a check (6 atoms, 13×13×13 k-mesh): 2.9 min on 4 vCPUs (Intel Xeon).", "r²SCAN single point (6 atoms, 800 k-points): 50 s on 4 vCPUs (AMD EPYC).", "Together these used 24 vCPU-minutes."]}}